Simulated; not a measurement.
{"formula": "RhB", "space_group": "P6_3/mmc", "property": "surface energy and work function", "of": {"face": "(0 0 0 1)", "termination": "half a plane of B, with Rh at 1.03 Å beneath it as cut"}, "method": {"name": "r²SCAN on a slab", "program": "dft", "known_error": "In our r²SCAN tests, work functions were 0.2 eV too low on average and up to 0.7 (37 faces of 16 crystals), and five elements' mean surface energies within 21% of measurement; compounds' are untested."}, "notes": ["The surface stress is rough: in our test on one face of a metal, it went from 0.8 to 1.9 N/m with the mesh and the thickness.", "The cut leaves half of one plane on each side, and a face that ends in a whole plane can have very different values.", "The cut breaks 30.7 Rh–B (2.20 Å), 30.7 Rh–Rh (2.83 Å) and 10.2 B–B (2.06 Å) bonds per nm², for the two new faces together.", "The slab is bare and stoichiometric. A learned potential (PET-OMat) chose its cut and starting positions, from which r²SCAN relaxed it. A reconstruction may have been missed, and no other thickness was tried."], "caution": "The crystal's structure or ground state is in some doubt; see the notes after the results.", "values": {"surface_energy_J_per_m2": 2.34, "work_function_eV": 5.29, "tensile_surface_stress_averaged_over_directions_N_per_m": 4.4, "outer_atoms_move_out_from_slab_middle_A": {"B": -0.29}}, "structure": {"cell": {"a": 3.361, "c": 4.129}, "sites": [["Rh", "2c", "1/3", "2/3", 0.25], ["B", "2a", 0, 0, 0]], "relaxed_in": "r²SCAN", "starting_structure": "a calculated one from the Materials Project", "slab": {"atoms": 32, "thickness_A": 16.5, "surface_cell": {"a": 3.36, "b": 5.82, "gamma": 90.0}}}, "ground_state": {"method": "r²SCAN", "program": "dft", "energy_above_hull_meV_per_atom": 0, "magnetic_order": "none"}, "notes_on_the_results": {"notes": ["Another cut of this face gives 2.56 J/m².", "The remaining notes are on the crystal's structure and ground state.", "Learned potentials relaxed some other structures of this formula and put them higher, and DFT didn't calculate them, so one may still be lower."]}, "run_times": {"this_property": ["The learned potential PET-OMat, first guess at the structure, which DFT may not use (4 atoms): 11 s on 4 vCPUs (AMD EPYC).", "The learned potential PET-OMat, screening and relaxations of candidate slabs, 3 runs (at most 112 atoms): from 21 s (1 face) to 2.1 min (12 faces) on 16 vCPUs, summing to 3.0 min.", "r²SCAN relaxation in a fixed cell, 4 runs (cell with vacuum): from 17 s (20 atoms, 99 k-points, 6 steps) to 58 s (32 atoms, 77 k-points, 5 steps) on 16 vCPUs (AMD EPYC), summing to 2.1 min.", "r²SCAN single point, 5 runs: from 10 s (8 atoms, 2,720 k-points) to 73 s (32 atoms, 170 k-points, cell with vacuum) on 16 vCPUs (AMD EPYC), summing to 2.8 min.", "r²SCAN single point, 2 runs (4 atoms): 26 s (5,474 k-points) and 45 s (5,304 k-points) on 4 vCPUs (AMD EPYC).", "Together these used 2.2 vCPU-hours.", "These runs were for 4 cuts of its faces together."]}}